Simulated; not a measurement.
{"formula": "K2NiWO2(PO4)2", "space_group": "P4_12_12", "property": "Bader charges", "method": {"name": "r²SCAN+U (U = 2.4 eV on Ni and 3 eV on W), with Bader's analysis of the density", "program": "our DFT code", "known_error": "In our tests on over 100 crystals, our DFT code's and VASP's mean charges of an element differed by 0.01 e in the median, and by about 0.3 e at most, in perchlorates, where our DFT code's match a calculation with all the electrons."}, "notes": ["Sites are numbered by element in the order of the structure's list, and are given only where an element's atoms differ by 0.05 e or more.", "A Bader charge is not an oxidation state: in a salt it's usually smaller, and in an alloy it also counts how the atoms share the space.", "Our own script averages the atoms' charges, and gives any maximum of the density on a bond between two like atoms of a non-metal or metalloid to those atoms.", "The values leave out spin–orbit coupling.", "The remaining notes are on the crystal's structure and ground state.", "In our tests on oxides of divalent Mn or Ni, the gap in r²SCAN with a U was mostly too narrow, by up to 1.8 eV.", "r²SCAN+U can choose the wrong magnetic order, or give one to a crystal that really has none."], "caution": "The crystal's structure or ground state is in some doubt; see the notes after the results.", "values": {"mean_charges_e": {"K": 0.89, "Ni": 1.44, "W": 3.21, "P": 3.88, "O": -1.42}, "charges_of_unlike_sites_e": {"O1": -1.06, "O2": -1.54, "O3": -1.45, "O4": -1.5, "O5": -1.54}, "mean_basin_volumes_Å3": {"K": 19.7, "Ni": 8.8, "W": 8.8, "P": 2.8, "O": 15.3}}, "structure": {"cell": {"a": 9.177, "c": 10.706}, "sites": [["K", "8b", -0.0016, 0.2854, 0.2123], ["Ni", "4a", 0.8632, 0.8632, 0], ["W", "4a", 0.3906, 0.3906, 0], ["P", "8b", 0.1699, 0.6782, 0.0027], ["O", "8b", 0.0082, 0.0442, 0.6319], ["O", "8b", 0.0067, 0.6834, 0.9834], ["O", "8b", 0.0161, 0.2811, 0.778], ["O", "8b", 0.2189, 0.7623, 0.1212], ["O", "8b", 0.2393, 0.2466, 0.6413]], "relaxed_in": "r²SCAN+U (U = 2.4 eV on Ni and 3 eV on W)", "starting_structure": "a measured one from the Crystallography Open Database"}, "ground_state": {"method": "r²SCAN+U", "program": "our DFT code", "energy_above_hull_meV_per_atom": 0, "magnetic_order": "ferromagnetic", "kind_of_order_is_decided_in_this_method": false}, "notes_on_the_results": {"notes": ["The basins leave out 4% of the cell, where the density is under 0.001 electrons per bohr³.", "The remaining notes are on the crystal's structure and ground state.", "The magnetic order is undecided, since the lowest states are too close to rank with confidence."]}, "run_times": {"this_property": ["Our DFT code, r²SCAN+U single point with Bader charges (64 atoms, 54 k-points, spin-polarised): 4.9 min on 16 vCPUs (AMD EPYC)."]}}